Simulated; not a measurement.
{"formula": "Ca2NiZn", "space_group": "Amm2", "property": "optical response and colour of a metal", "method": {"name": "r²SCAN", "program": "dft", "known_error": "In our tests on 21 metals, its reflectance near 633 nm missed the measured one by 4 percentage points in the median, but by 19 to 28 in copper, TiN and AuAl₂, and in an earlier test by 38 in VN."}, "notes": ["The spectrum is that of independent particles, without local fields or spin–orbit coupling. The free electrons' damping isn't calculated, but taken as 0.1 eV. The transitions between bands are smeared by 0.1 eV, and their lifetimes, which would smooth peaks and dips, are left out.", "A reflectance is a flat surface's at normal incidence, and the colour is that of its mirror reflection in daylight. They and ε are means over polarisations. The film is free-standing and has that mean ε, and the sunlight is AM1.5G. The sphere is far smaller than the wavelength, and a value for a range is a mean over photon energy. The dip is the lowest clear local minimum from 390 to 750 nm, and its place is only rough.", "The lowest plasmon is taken as the first energy at which ε₁ rises through zero with an ε₂ under 2, or under 5 if that zero is sharp. The strongest peak of energy loss can lie far higher."], "structure": {"cell": {"a": 4.181, "b": 4.248, "c": 10.748}, "sites": [["Ca", "2a", 0, 0, 0], ["Ca", "2b", 0.5, 0, 0.2847], ["Ni", "2a", 0, 0, 0.6944], ["Zn", "2b", 0.5, 0, 0.5872]], "relaxed_in": "r²SCAN", "starting_structure": "a calculated one from the Alexandria database"}, "values": {"unscreened_plasma_energy_of_free_electrons_eV": 4.3, "least_unscreened_plasma_energy_over_polarisations_eV": 3.26, "polarisation_of_plasmon_and_onset": "along a", "lowest_plasmon_eV": 5.83, "interband_onset_eV": null, "reflectance_percent": {"450 nm": 56, "550 nm": 59, "633 nm": 58, "650 nm": 58}, "permittivity_at_633_nm": {"ε1": -5.7, "ε2": 14}, "dip_in_reflectance": {"wavelength_nm": 470, "reflectance_percent": 56}, "interband_ε2": {"0.5 eV": 46, "0.75 eV": 40, "1 eV": 24, "1.25 eV": 21, "1.5 eV": 16, "2 eV": 14, "3 eV": 7.9, "5 eV": 2.7}, "plasmonic_quality_−ε1/ε2_at_633_nm": 0.41, "colour_CIELAB": {"L*": 81, "a*": 0, "b*": 3, "C*": 3}, "sunlight_absorbed_by_an_opaque_piece_percent": 36, "daylight_through_a_10_nm_film_percent": 35, "width_of_hyperbolic_range_eV": 0.0, "absorption_of_a_small_sphere_in_water_um2_per_um3": {"400 to 700 nm": 24, "700 to 1350 nm": 6.7}, "mean_interband_ε2_from_800_to_2500_nm": 29}, "ground_state": {"method": "r²SCAN", "program": "dft", "energy_above_hull_meV_per_atom": 23, "magnetic_order": "none"}, "notes_on_the_results": {"notes": ["The free electrons' plasma energy is 4.30 eV (5.5 along a, 3.9 along b and 3.3 along c). The plasmon is given for light polarised along a, where the crystal conducts best. With the transitions between bands, the lowest plasmon lies at 5.83 eV, where that polarisation's ε₁ rises through zero and ε₂, with the free electrons' part, is 1.7. By axis, the lowest plasmons are: 5.83 eV along a, none under 8 eV (a zero at 4.41 eV is too damped) along b and 6.75 eV (a zero at 0.56 eV is too damped) along c.", "Up to 8 eV, the mean ε₂ of the transitions between bands has a local peak of 2.7 at 4.9 eV. For light polarised along a, the ε₂ of the transitions between bands is already over 1 at 0.3 eV, the lowest energy that is looked at, so no onset is given. A clear window, in which it stays under 1 just above the plasmon, is looked for only where the plasmon lies under 5 eV.", "At 633 nm, by axis, ε is −11 + 13i along a, −4.5 + 13i along b and −1.3 + 16i along c. Depending on the polarisation, it reflects 68% along a, 55% along b and 52% along c, a contrast of 17 points by the unrounded values.", "Between 0.5 and 5 eV, a small sphere of it in water absorbs with its most prominent peak at 4.00 eV, where its cross-section for each volume is 183 μm² per μm³ and ε is −3.2 + 1.5i for the polarisation that absorbs most. The sphere's plasmon needs ε₁ near −3.5 and a small ε₂.", "From 5.37 eV to 6.70 eV, ε₁ is negative for one polarisation and positive for another, and that is the widest of several such stretches. But to count as hyperbolic it has to be larger in size than ε₂ in both, and no such range is 0.05 eV wide. Within that stretch it comes nearest at 6.28 eV, where ε is −0.24 + 2.5i along a, 0.54 + 2.8i along b and −0.45 + 2.0i along c."]}, "run_times": {"this_property": ["r²SCAN single point with independent-particle optics (4 atoms, 560 k-points, 140-point k-mesh for the optics, 69 bands, k·p interpolation between the k-points): 68 s on 4 vCPUs (Intel Xeon)."]}}